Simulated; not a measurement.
{"formula": "Ta6MnGa2", "space_group": "P-62m", "property": "optical response and colour of a metal", "method": {"name": "r²SCAN", "program": "dft", "known_error": "In our tests on 21 metals, its reflectance near 633 nm missed the measured one by 4 percentage points in the median, but by 19 to 28 in copper, TiN and AuAl₂, and in an earlier test by 38 in VN."}, "notes": ["The spectrum is that of independent particles, without local fields or spin–orbit coupling. The free electrons' damping isn't calculated, but taken as 0.1 eV. The transitions between bands are smeared by 0.1 eV, and their lifetimes, which would smooth peaks and dips, are left out.", "A reflectance is a flat surface's at normal incidence, and the colour is that of its mirror reflection in daylight. They and ε are means over polarisations. The film is free-standing and has that mean ε, and the sunlight is AM1.5G. The sphere is far smaller than the wavelength, and a value for a range is a mean over photon energy.", "The lowest plasmon is taken as the first energy at which ε₁ rises through zero with an ε₂ under 2, or under 5 if that zero is sharp. The strongest peak of energy loss can lie far higher. Over 8 eV ε₁ often grazes zero, so the plasmon can be many eV wide, and another zero could have counted. Its energy hasn't been tested against measurement."], "values": {"unscreened_plasma_energy_of_free_electrons_eV": 3.88, "least_unscreened_plasma_energy_over_polarisations_eV": 2.27, "polarisation_of_plasmon_and_onset": "along c", "lowest_plasmon_eV": 20.68, "interband_onset_eV": null, "reflectance_percent": {"450 nm": 52, "550 nm": 55, "633 nm": 56, "650 nm": 56}, "permittivity_at_633_nm": {"ε1": 5.9, "ε2": 27}, "interband_ε2": {"0.5 eV": 64, "0.75 eV": 32, "1 eV": 36, "1.25 eV": 30, "1.5 eV": 24, "2 eV": 27, "3 eV": 16, "5 eV": 13}, "colour_CIELAB": {"L*": 79, "a*": 0, "b*": 4, "C*": 4}, "sunlight_absorbed_by_an_opaque_piece_percent": 43, "daylight_through_a_10_nm_film_percent": 18, "width_of_hyperbolic_range_eV": 0.0, "absorption_of_a_small_sphere_in_water_um2_per_um3": {"400 to 700 nm": 12, "700 to 1350 nm": 4.3}, "mean_interband_ε2_from_800_to_2500_nm": 34}, "structure": {"cell": {"a": 7.306, "c": 3.215}, "sites": [["Ta", "3f", 0.4033, 0, 0], ["Ta", "3g", 0.7442, 0, 0.5], ["Mn", "1a", 0, 0, 0], ["Ga", "2d", "1/3", "2/3", 0.5]], "relaxed_in": "r²SCAN", "starting_structure": "a calculated one from the Open Quantum Materials Database"}, "ground_state": {"method": "r²SCAN", "program": "dft", "energy_above_hull_meV_per_atom": 60, "magnetic_order": "none"}, "notes_on_the_results": {"notes": ["The free electrons' plasma energy is 3.88 eV (2.3 across c and 5.9 along c). The plasmon is given for light polarised along c, where the crystal conducts best. That polarisation's ε₁ first rises through zero at 1.54 eV, but with an ε₂ of 24 that is too damped to count as a plasmon. The lowest zero that is sharp, or has little loss, is the plasmon at 20.68 eV.", "For light polarised along c, the ε₂ of the transitions between bands is already over 1 at 0.3 eV, the lowest energy that is looked at, so no onset is given. A clear window, in which it stays under 1 just above the plasmon, is looked for only where the plasmon lies under 5 eV.", "At 633 nm, by axis, ε is 9.7 + 29i across c and −1.7 + 22i along c.", "The absorption of a small sphere of it in water has no strong, clear peak between 0.5 and 5 eV, but rises to 37 μm² per μm³ by 5 eV. The sphere's plasmon needs ε₁ near −3.5 and a small ε₂.", "From 1.71 eV to 2.52 eV, ε₁ is negative for one polarisation and positive for another, and that is the widest of several such stretches. But to count as hyperbolic it has to be larger in size than ε₂ in both, and no such range is 0.05 eV wide. Within that stretch it comes nearest at 1.84 eV, where ε is 11 + 28i across c and −3.3 + 24i along c."]}, "run_times": {"this_property": ["r²SCAN single point with independent-particle optics (9 atoms, 504 k-points, 141 bands, k·p interpolation between the k-points): 1.7 min on 4 vCPUs (Intel Xeon)."]}}